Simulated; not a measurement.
{"formula": "Ba2CaPd2", "space_group": "Immm", "property": "Bader charges", "method": {"name": "r²SCAN, with Bader's analysis of the density", "program": "our DFT code", "known_error": "In our tests on over 100 crystals, our DFT code's and VASP's mean charges of an element differed by 0.01 e in the median, and by about 0.3 e at most, in perchlorates, where our DFT code's match a calculation with all the electrons."}, "notes": ["A Bader charge is not an oxidation state: in a salt it's usually smaller, and in an alloy it also counts how the atoms share the space.", "Our own script averages the atoms' charges, and gives any maximum of the density on a bond between two like atoms of a non-metal or metalloid to those atoms.", "Electrons between the atoms, as in an electride, count as an atom's unless the density has a maximum there."], "values": {"mean_charges_e": {"Ba": 1.01, "Ca": 1.18, "Pd": -1.6}, "mean_basin_volumes_Å3": {"Ba": 33.0, "Ca": 19.7, "Pd": 38.8}}, "structure": {"cell": {"a": 4.304, "b": 7.126, "c": 10.657}, "sites": [["Ba", "4i", 0, 0, 0.3127], ["Ca", "2b", 0, 0.5, 0.5], ["Pd", "4g", 0, 0.2972, 0]], "relaxed_in": "r²SCAN", "starting_structure": "a calculated one from the Alexandria database"}, "ground_state": {"method": "r²SCAN", "program": "our DFT code", "energy_above_hull_meV_per_atom": 73, "magnetic_order": "none"}, "run_times": {"this_property": ["Our DFT code, r²SCAN single point with Bader charges (5 atoms, 576 k-points): 23 s on 4 vCPUs (AMD EPYC)."]}}